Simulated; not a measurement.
{"formula": "Cr8Ir", "space_group": "I4/mmm", "property": "magnetic ground state among collinear orders", "method": {"name": "r²SCAN", "program": "dft", "known_error": "On metals of V to Ni other than oxides and halides in our tests, it told rightly whether a magnet has a net moment or is an antiferromagnet in 82 of 96, made strong magnets' net moments 14% too large on average, and gave moments to 13 of 22 that have no magnetic order. Its competing phases and elements may have used any of our builds. Put on one zero, their energies agreed within 0.13 meV per atom in nine of ten, but about one magnetic run in fifty ended in another state."}, "notes": ["The moments are spins alone, and a site's is that within a sphere whose radius is about 0.4 of its atom's shortest bond.", "A label such as Cr1 counts that element's sites, in the structure's order.", "The values with spin–orbit coupling rest on a further run, with no atom moved and the spins started along c. All the others leave it out.", "r²SCAN puts the magnetic metals Cr, Fe and Co too low in energy beside many of their compounds, so one that has been made can seem unstable, most of all where that element is among its competing phases.", "Plain r²SCAN's moments in the antiferromagnetic metals that we tested were about right where the measured ones are large, but 1 to 2 μB too high where those are about 2 μB or less. Plain r²SCAN also gives moments, small or large, to many metals that have no magnetic order.", "r²SCAN's large moments on Cr made several metals' volumes over 5% too large in our tests."], "caution": "Some of these results are doubtful; see the notes after them.", "values": {"magnetic_order": "antiferromagnetic", "kind_of_order_is_decided_in_this_method": true, "net_moment_μB_per_formula_unit": 0.0, "site_moments_μB": {"Cr1": [2.48, -2.48], "Cr2": [2.57, -2.57], "Ir": [0.18, -0.18]}, "with_spin_orbit": {"sizes_of_spin_moments_μB": {"Cr": 2.52, "Ir": 0.16}}, "without_it_on_the_same_k_points": {"sizes_of_spin_moments_μB": {"Cr": 2.52, "Ir": 0.19}}, "list_of_orders": [{"order": "the ground state's order (spins opposed in all of the Cr1–Cr1 pairs at 2.50 Å and all of the Cr1–Cr2 pairs at 2.57 Å)", "energy_meV_per_magnetic_atom": -431}, {"order": "spins opposed in all of the Cr1–Cr1 pairs at 2.50 Å and 3/4 of the Cr1–Cr2 pairs at 2.57 Å", "energy_meV_per_magnetic_atom": -143}, {"order": "spins opposed in none of the Cr1–Cr1 pairs at 2.50 Å and half of the Cr1–Cr2 pairs at 2.57 Å (1.1 to 2.1 μB on Cr)", "energy_meV_per_magnetic_atom": -61}, {"order": "no moments", "energy_meV_per_magnetic_atom": 0}]}, "structure": {"cell": {"a": 8.928, "c": 2.976}, "sites": [["Cr", "8h", 0.3298, 0.3298, 0], ["Cr", "8i", 0.332, 0, 0], ["Ir", "2a", 0, 0, 0]], "relaxed_in": "r²SCAN", "starting_structure": "a calculated one from the Alexandria database"}, "ground_state": {"method": "r²SCAN", "program": "dft", "energy_above_hull_meV_per_atom": 61}, "notes_on_the_results": {"notes": ["By their coarse meshes of k-points, the list's energies can be several meV off.", "Spins are opposed in all of the Cr1–Cr1 pairs at 2.50 Å and in all of the Cr1–Cr2 pairs at 2.57 Å. The spins form alternating (001) layers, 1.5 Å apart.", "This is the lowest state found from 45 collinear starts. The list's distances and energies, per Cr, are from rougher runs with fewer k-points, on one structure close to the final one. With the two compared states relaxed and with the full k-points, this state lies 269 meV per Cr below the state without moments. The list leaves out further states, from −42 up."]}}